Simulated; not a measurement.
{"formula": "MgRh2Ga4", "space_group": "P4_2/mnm", "property": "plasma frequency and Fermi velocity", "method": {"name": "r²SCAN", "program": "The DFT code and BoltzTraP2 26.3.1", "known_error": "In our tests on 28 metals, its plasma frequencies missed the measured ones by 13% in the median and were mostly too high, most of all in the magnets Fe and FeSn, at 1.7 and 2.6 times the measured."}, "notes": ["BoltzTraP2 interpolated the bands from 630 irreducible k-points. The sums over the Fermi surface are at 300 K, without spin–orbit coupling. The plasma frequency is Drude's, unscreened. All electrons are taken to have one mean free path λ, which isn't calculated. Correlations that make electrons heavier are left out."], "values": {"plasma_frequency_eV": 4.22, "rms_fermi_velocity_1e5_m_per_s": 5.76, "resistivity_times_mean_free_path_1e-16_ohm_m2": 16.9, "lowest_plasma_frequency_eV": 3.81, "highest_plasma_frequency_eV": 4.41, "resistivity_times_mean_free_path_along_best_axis_1e-16_ohm_m2": 16.0, "resistivity_times_mean_free_path_along_worst_axis_1e-16_ohm_m2": 19.2}, "structure": {"cell": {"a": 8.71, "c": 2.944}, "sites": [["Mg", "2a", 0, 0, 0], ["Rh", "4f", 0.3079, 0.3079, 0], ["Ga", "8i", 0.1934, 0.5695, 0]], "relaxed_in": "r²SCAN", "starting_structure": "a calculated one from the Alexandria database"}, "ground_state": {"method": "r²SCAN", "program": "dft", "energy_above_hull_meV_per_atom": 93, "magnetic_order": "none"}, "notes_on_the_results": {"notes": ["The plasma frequency is 4.41 eV in the ab plane and 3.81 along c, with a root mean square of 4.22. On their own k-mesh, these sums have 0.33 states per eV and atom at the Fermi level.", "The resistivity times λ is 16.0 × 10⁻¹⁶ Ω m² in the ab plane and 19.2 along c, with a harmonic mean of 16.9."]}, "run_times": {"this_property": ["r²SCAN single point with band energies, 7 runs (14 atoms, 224 k-points): from 9 s (bands at 50 k-points) to 34 s (bands at 320 k-points) on 16 vCPUs (Intel Xeon), summing to 2.6 min.", "BoltzTraP2, band interpolation and Boltzmann transport, 4 runs (14 atoms, 6 bands): from 5 s (50 irreducible k-points) to 8 s (630 irreducible k-points) on 4 vCPUs (AMD EPYC), summing to 24 s.", "Together these used 43 vCPU-minutes."]}}